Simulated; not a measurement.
{"step": "Al(CH3CH(CH2)CH3)Cl* → Al(CH3CH(CH2)CH3)* + Cl*", "abbreviations": {"CH3CH(CH2)CH3": "isobutyl, C4H9"}, "face": "γ-TiAl(110)", "about": "Part of a network of reactions for the thermal atomic layer deposition of TiAl on itself. The slab was cut from the crystal at rev-vdW-DF2's lattice (a = 2.808, c = 4.064 Å), and is 8.4 Å thick, with its lowest 57% of atoms held and Al outermost. Its indices are those of the usual four-atom cell, whose a is √2 times that one. In rev-vdW-DF2 it had the lowest surface energy, by only 1 to 3%, of 8 endings of 5 low-index faces that aren't polar, each in its smallest cell, at chemical potentials midway between those of the film's equilibria with its two neighbouring solids. In rev-vdW-DF2's tests of this slab with Cl, CO and an adatom, a finer k-mesh than the energies' moved an energy of adsorption by up to 0.02 eV (1.3%), a wider cell (where the site was the same) by 0.02 eV (1.4%), and more held layers by 0.09 eV (6.0%), where the percentages are of those energies' mean size. The film is taken to be this form of the crystal, though it may grow in another, or be amorphous. The clean slab has no moment in rev-vdW-DF2, but r²SCAN+rVV10 has a magnetic state that is 5 meV an atom lower, which isn't used.", "method": "Plane-wave PAW DFT in our DFT code. rev-vdW-DF2 made the structures and vibrations, from starts that learned potentials proposed, and r²SCAN+rVV10, optB88-vdW and RPBE are single points on those structures. optB88-vdW is close kin to rev-vdW-DF2, so their agreement shows little, and RPBE has no dispersion, so it binds large fragments too weakly. A star marks what is adsorbed. Each fragment is alone in its cell on a clean face, where a film that grows is crowded and rough. Energies are electronic, with no zero-point energy unless they say so. The slab is Al48Ti36, with its lowest 48 atoms held, in a cell of 1.37 nm² by 27.5 Å, with a dipole correction. Its k-mesh is 2×2 shifted for structures and 3×3 for energies, which are extrapolated from a Gaussian smearing of 0.2 eV. Each energy had a search for lower electronic states. rev-vdW-DF2's also tested for a magnet, and the other methods have spin only where it found one. Wavenumbers are with the slab held still, so by the reduced mass the stretch of a bond to one of its atoms is too low, by up to about half where that atom is much the lighter. Reactants and products are each at their lowest found, and apart, from runs that aren't among those timed here. Atoms count as bonded within 1.22 times the sum of their covalent radii plus 0.1 Å, and hollows of different stacking aren't told apart.", "search": "The learned potential PET-MAD began 18 scans and 40 guesses with the bonds half made, and refined the lowest, which it also tried at 24 other places. Another learned potential climbed from 32 copies of the lowest tops. DFT tried 4 of the lowest paths, and a lower one may exist. Moves between sites and conformers are taken to be faster than the step. One calculator jumped between all these structures, which is the likely cause of any warning on its trajectory's energy.", "known_errors": ["Against 15 barriers of small molecules on Ru, Rh, Ir and NiAl, derived from measurements (three are those of functionals that match molecular beams, one of them RPBE), the mean absolute error was 0.41 eV (46% of the mean size) in rev-vdW-DF2, 0.50 (55%) in r²SCAN+rVV10, 0.35 (39%) in optB88-vdW and 0.16 (18%) in RPBE. On average rev-vdW-DF2 put the 7 from the gas 0.56 eV (77%) too low, the 5 splittings on the surface 0.29 eV (31%) too low and the 3 recombinations 0.28 eV (22%) too high. In rev-vdW-DF2, 29 differences between them of over 0.2 eV (0.87 on average) were 58% off, and 86% had the right sign. So rev-vdW-DF2 missed our pass mark (0.2 eV and 25%, with differences under 50% off and 85% right in sign). RPBE met it. Trends between faces are barely tested. No measured case had a halogen, a precursor or a large ligand, or was on Mo or a silicide.", "In all 26 whole reactions that were checked against tabulated enthalpies (of metal halides, carbonyls and RuO₄), all four methods put the way from the gaseous precursor to the film too far uphill, by a mean 1.6 to 1.9 eV a molecule (47% to 57% of the mean size). Their spread doesn't show this error, and how it's shared among the steps is unknown.", "A random 162 steps were searched again on PET-MAD alone, about three times as hard and from another seed. In rev-vdW-DF2 its top was over 0.1 eV lower (about 14% of a typical barrier) in 24, and that much higher in 11. Only 10 of the lower ones were converged saddles that lead to the products, and those were at most 0.5 eV lower.", "As a test of the program alone, VASP made r²SCAN+rVV10 single points on the same structures for 1099 steps of smaller fragments without spin. Its barriers differed from our DFT code's by a mean 0.004 eV (0.6% of their mean size), and by at most 0.03."], "outcome": "The top is a saddle that was converged on DFT's forces, with a negative curvature along its mode. DFT relaxations from its two sides gave the structures before and after it. Those could stop at 0.05 eV/Å, so either may be a shelf and no true minimum.", "top_above_the_reactants_eV": {"rev-vdW-DF2": 0.16, "r²SCAN+rVV10": 0.19, "optB88-vdW": 0.15, "RPBE": 0.16, "range": "0.04 eV, 24% of their mean size (0.04 eV without RPBE)"}, "reaction_energy_eV": {"rev-vdW-DF2": 0.14, "r²SCAN+rVV10": 0.16, "optB88-vdW": 0.15, "RPBE": 0.09, "range": "0.07 eV, 52% of their mean size (0.02 eV without RPBE)", "signs": "agree"}, "rates": {"about": "By transition-state theory, at kT/h over the highest in free energy of the top and the two sides, with no tunnelling, diffusion or count of equivalent paths. Where two fragments meet, a constant is per site, and is to be multiplied by both coverages. The adsorbate's atoms vibrate harmonically on a rigid slab, with imaginary modes and those under 50 cm⁻¹ raised to that, which understates the entropy of what is loosely bound.", "°C": [200, 300, 400], "forward": {"rev-vdW-DF2_zero_point_change_to_the_top_eV": 0.0, "rev-vdW-DF2_prefactor_over_the_top_at_300_°C_per_s": "2.5e+12", "log10_rate_constant_per_s": {"rev-vdW-DF2": [10.7, 11.0, 11.2], "r²SCAN+rVV10": [10.4, 10.7, 11.0], "optB88-vdW": [10.8, 11.1, 11.3], "RPBE": [10.8, 11.1, 11.3], "range": [0.4, 0.4, 0.3], "range_without_RPBE": [0.4, 0.4, 0.3]}}, "backward": {"rev-vdW-DF2_zero_point_change_to_the_top_eV": 0.0, "rev-vdW-DF2_prefactor_over_the_top_at_300_°C_per_s": "1.6e+12", "log10_rate_constant_per_s": {"rev-vdW-DF2": [12.0, 12.1, 12.1], "r²SCAN+rVV10": [11.9, 11.9, 12.0], "optB88-vdW": [12.3, 12.2, 12.2], "RPBE": [11.5, 11.6, 11.7], "range": [0.8, 0.6, 0.5], "range_without_RPBE": [0.4, 0.3, 0.2]}}}, "in_rev-vdW-DF2": {"apart": {"Al(CH3CH(CH2)CH3)Cl*": "Al to 4 Al and 1 Ti; Cl to 1 Al", "Al(CH3CH(CH2)CH3)*": "Al to 4 Al and 1 Ti", "Cl*": "Cl to 2 Al"}, "along_the_path": {"before": {"eV_against_the_top_on_the_structures_mesh": -0.08, "parting_Al1–Cl15_Å": 2.47, "bonded": "Al to 4 Al and 1 Ti; Cl to 1 Al"}, "top": {"eV_against_the_top_on_the_structures_mesh": 0.0, "parting_Al1–Cl15_Å": 3.47, "bonded": "Al to 4 Al and 1 Ti; Cl to 1 Al"}, "after": {"eV_against_the_top_on_the_structures_mesh": -0.06, "parting_Al1–Cl15_Å": 3.74, "bonded": "Al to 4 Al and 1 Ti; Cl to 2 Al"}}, "at_the_top": {"bonds_to_the_slab_Å": {"Al1–Ti(s)": [2.59], "Al1–Al(s)": [2.75, 2.79, 2.93, 2.97], "Cl15–Al(s)": [2.26]}, "own_bonds_Å": {"Al1–C2": 1.99, "C2–C5": 1.54, "C5–C7": 1.53, "C5–C11": 1.53}, "bader_charge_e": -0.9, "bader_charges_e": {"Al1": 0.62, "C2": -0.68, "C5": 0.09, "C7": 0.02, "C11": 0.01, "Cl15": -0.83}, "work_function_eV": {"clean": 4.29, "with_it": 4.37}, "d_band_centre_of_the_bonded_atoms_when_clean_eV": 1.13, "largest_move_of_a_slab_atom_Å": 0.21, "wavenumbers_cm-1": "28i 40 53 56 75 84 111 147 192 224 239 248 272 343 365 480 579 650 788 894 941 945 999 1004 1147 1160 1181 1284 1313 1347 1363 1387 1419 1432 1441 1449 2864 2882 2908 2909 2957 2968 2973 2995 3012", "structure_Å": "Al1 0.00 0.00 1.26; C2 -0.22 -0.09 3.23; H3 0.06 0.91 3.60; H4 -1.31 -0.20 3.42; C5 0.54 -1.18 4.00; H6 0.31 -1.04 5.08; C7 2.05 -1.05 3.84; H8 2.35 -1.23 2.79; H9 2.59 -1.79 4.45; H10 2.41 -0.04 4.11; C11 0.07 -2.58 3.61; H12 -1.02 -2.70 3.76; H13 0.58 -3.36 4.20; H14 0.28 -2.78 2.55; Cl15 2.20 2.49 2.24; Ti(s) 0.09 0.26 -1.32; Al(s) -2.15 -1.14 -0.03; Al(s) 2.20 -1.16 -0.01; Al(s) -2.07 1.64 -0.01; Al(s) 2.20 1.65 0.15"}}, "run_times": ["a search for a fragment's poses with the learned potential PET-MAD (99 atoms): 1,748 s on 16 vCPUs (Intel Xeon).", "a search for a step's saddles with the learned potential PET-MAD (99 atoms): 658 s on 16 vCPUs (AMD EPYC).", "rev-vdW-DF2 search for a saddle and its ends in our DFT code, with the learned potential PET-MAD choosing the steps, 2 runs (99 atoms): 953 to 1,416 s each on 16 vCPUs (Intel Xeon).", "rev-vdW-DF2 relaxation of a slab in our DFT code (84 atoms): 24 s on 16 vCPUs (AMD EPYC).", "rev-vdW-DF2 single point on a slab in our DFT code, with a search for lower electronic states, 3 runs (84 to 99 atoms): 22 to 423 s each on 16 vCPUs (AMD EPYC).", "r²SCAN+rVV10 single point on a slab in our DFT code, with a search for lower electronic states, 2 runs (84 to 99 atoms): 122 to 282 s each on 16 vCPUs (AMD EPYC, Intel Xeon).", "optB88-vdW single point on a slab in our DFT code, with a search for lower electronic states, 2 runs (84 to 99 atoms): 37 to 217 s each on 16 vCPUs (AMD EPYC, Intel Xeon).", "RPBE single point on a slab in our DFT code, with a search for lower electronic states, 2 runs (84 to 99 atoms): 27 to 43 s each on 16 vCPUs (AMD EPYC).", "searches for saddles and their ends with a learned potential, and not DFT (99 atoms): 28 s on one shared H100.", "rev-vdW-DF2 force constants of an adsorbate by finite differences in our DFT code, 3 runs (99 atoms): 939 to 1,637 s each on 16 vCPUs (Intel Xeon)."]}